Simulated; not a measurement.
{"formula": "In6Se7", "space_group": "P2_1/m", "property": "point defect", "of": {"defect": "P on Se's site", "site": ["Se", "2e", 0.2429, 0.25, 0.2262]}, "method": {"name": "r²SCAN+rVV10 supercell at one k-point, searched from several starting structures in PBEsol, corrected for its size, and set against HSE06's band edges", "program": "VASP 6.6.1, with our DFT code for the band edges and the permittivity, and pydefect 0.10.1 for the correction", "known_error": "Twenty-four acceptors' levels were 0.26 eV from measured ones on average, and mostly too deep; formation energies were 0.5 eV off for Schottky and Frenkel pairs, nearly all in halides, and a like calculation of neutral oxygen vacancies was 0.8 eV off; those tests had no host whose gap r²SCAN closes."}, "caution": "Some of these results are doubtful; see the notes after them.", "values": {"host_band_gap_eV": 0.31, "stable_charges": [0, -1], "transition_levels": [{"charges": "0/-1", "above_valence_band_eV": 0.0, "below_conduction_band_eV": 0.3, "kind": "shallow acceptor"}], "formation_energy_with_fermi_level_at_valence_band_top_eV": {"+1": 1.51, "0": 0.75, "-1": 0.76}, "formation_energy_with_fermi_level_in_mid_gap_eV": 0.6, "growth_for_these_energies": {"favours_the_defect": "most", "chemical_potentials_from_elements_at_0_K_eV": {"P": -0.15, "Se": -0.75}, "in_equilibrium_with": ["the phases into which the crystal would decompose, in its place", "solid In₂Se₃ (structure by analogy)", "solid InP from the Materials Project"]}}, "structure": {"cell": {"a": 9.465, "b": 4.065, "c": 17.705, "beta": 100.79}, "sites": [["In", "2e", 0.0172, 0.25, 0.1048], ["In", "2e", 0.0679, 0.25, 0.6253], ["In", "2e", 0.328, 0.25, 0.967], ["In", "2e", 0.4709, 0.25, 0.7725], ["In", "2e", 0.6471, 0.25, 0.4529], ["In", "2e", 0.8187, 0.25, 0.6873], ["Se", "2e", 0.1218, 0.25, 0.8412], ["Se", "2e", 0.1637, 0.25, 0.4938], ["Se", "2e", 0.2429, 0.25, 0.2262], ["Se", "2e", 0.5307, 0.25, 0.0933], ["Se", "2e", 0.5559, 0.25, 0.5926], ["Se", "2e", 0.7539, 0.25, 0.3192], ["Se", "2e", 0.8303, 0.25, 0.9674]], "relaxed_in": "r²SCAN+rVV10", "starting_structure": "a calculated one from the Materials Project"}, "ground_state": {"method": "r²SCAN+rVV10", "program": "our DFT code", "energy_above_hull_meV_per_atom": 16, "magnetic_order": "none"}, "notes_on_the_results": {"notes": ["Charges from +1 to −1 were calculated, in a supercell of 78 atoms whose images lie 9.5 Å apart. There, at one mean-value k-point, away from Γ, VASP relaxed ten defect structures with PBEsol, and then, with r²SCAN+rVV10, the best at each charge that the defect held. A relaxation stops, often at its first step in the second functional, once it is predicted to gain under 4 meV more in the first or 8 meV in the second, and that gain is counted. One that runs out of steps may have up to 50 meV left. The size correction (after Kumagai and Oba) uses a static permittivity of 24 to 55 by axis, from our DFT code's perturbation theory with r²SCAN. That functional gives this crystal a direct gap of only 0.06 eV, so the permittivity is a rough one, from a coarse k-mesh that avoids the points of high symmetry. Of three sites it is on the one that is lowest at a charge of −1, by 0.08 and 0.15 eV in PBEsol. Its other charges were started only there, and on another site its levels may differ. Of the seven sites that Se has, only three were calculated.", "Aligned by the mean electrostatic potential, HSE06's valence-band top lies 0.14 eV below r²SCAN+rVV10's, and its conduction-band bottom 0.14 eV above r²SCAN+rVV10's, whose gap is 0.03 eV with the supercell's settings. Since its bands meet or nearly do, r²SCAN+rVV10's edges needn't be the same states as HSE06's, so whatever rests on them is rough. Unless it is said below, a deep level stays put while those edges move, so its depth changes by that edge's shift.", "The level (0/−1) is shallow: no deeper state of its hole was found by a search that began in PBEsol, and a hydrogen-like model with a calculated band mass of 0.32 free-electron masses binds it by under 0.01 eV. No positive state was found to be stable in the gap (though the crossing (+1/−1) lies only 0.38 eV inside the valence band).", "At a charge of −1, it has 3 In at 2.57 Å, where Se had 3 In at 2.67 to 2.73 Å.", "At a charge of +1 it or the atoms near it can rearrange, but the best such structure that was found misses being stable by 0.76 eV where it comes nearest: it has 1 Se at 2.27 Å and 3 In at 2.59 to 2.66 Å, where Se had 3 In at 2.67 to 2.73 Å, and lies 0.3 Å off the site, and one Se atom has moved 1.5 Å towards the defect's site.", "These energies put the crystal 16 meV per atom above its competing phases of other formulas, which is within the functional's error, so it is taken as level with them, which narrows the chemical potentials' range or fixes them.", "With so narrow a gap in r²SCAN the bands are far from parabolic, so the band mass is rough, and so is a shallow level's depth. Only the nearest neighbours are listed, so longer bonds may be left out.", "The remaining notes are on the crystal's structure and ground state.", "The ground state's bands, in r²SCAN+rVV10, touch or overlap only slightly, and that functional can close a real gap."]}, "run_times": {"this_property": ["Our DFT code, r²SCAN single point (26 atoms, 16 k-points): 12 s on 4 vCPUs (AMD EPYC 9R05).", "Our DFT code, r²SCAN single point (26 atoms, 60 k-points): 17 s on 16 vCPUs (AMD EPYC).", "Our DFT code, r²SCAN single point with band energies, 4 runs (26 atoms): from 14 s (36 k-points, bands at 22 k-points) to 46 s (36 k-points, bands at 113 k-points) on 16 vCPUs (AMD EPYC), summing to 98 s.", "Our DFT code, HSE06 single point with band energies, 2 runs (26 atoms, 18 k-points): 5.1 min (bands at 5 k-points) and 6.7 min (bands at 2 k-points) on 32 vCPUs (AMD EPYC).", "Our DFT code, r²SCAN DFPT permittivity and Born charges with their ground state (26 atoms, 18 k-points): 13 min on 16 vCPUs (AMD EPYC).", "Our DFT code, r²SCAN DFPT Γ-point phonons with their ground state (26 atoms, 18 k-points): 97 min on 16 vCPUs (AMD EPYC).", "pydefect, finite-size charge corrections, 9 runs: 2 to 3 s each on 4 vCPUs (AMD EPYC), summing to 24 s.", "Its runs, timed or not, include those on the perfect crystal, and any on an element, but not those behind its hull of competing phases."]}}